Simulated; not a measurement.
{"molecule": "SiHBr", "what": "The cross section and rate for the ionisation of bromosilylene by electrons, with its polarisability, in the gas", "formula": "HBrSi", "about": "Each species is calculated as one molecule in vacuum, in its lowest form found. Molecules are chosen to fill series, and some have never been made.", "series": ["The ions of MHBr, in the gas", "The ions of SiBrX, in the gas", "The ions of SiHX, in the gas", "The ions of SiHₙBr, in the gas", "The ions of SiH₂₋ₙBrₙ, in the gas", "The ions of SiHFₙBr, in the gas", "The ions of SiHClₙBr, in the gas", "The ions of SiHBrₙ, in the gas", "The ions of SiHBrIₙ, in the gas"], "method": {"structure": "The lowest form found of the neutral, a singlet, from starts that the learned potential OrbMol-v2 proposed. It was relaxed in ωB97X-D3(BJ), in PySCF.", "cross_section": "The binary-encounter-Bethe (BEB) model of Kim and Rudd (Phys. Rev. A 50, 3954), a formula with no fitted constant, on the binding and kinetic energies of Hartree–Fock orbitals from PySCF 2.15.1. Those are in def2-TZVP. The level with the largest share (95%) of the orbital that ωB97X-D3(BJ)'s ion lacks is moved to ωB97M-V's vertical ionisation energy, as is any that lies above that, and the others keep Hartree–Fock's energies, which are often too deep. The rates depend strongly on those levels, so they're rougher than the peak. It's the total over all the ions that a collision gives, but leaves out excitation followed by autoionisation. Orbitals of like energies are listed together. Atoms beyond Ne have that basis uncontracted, and SBKJC core potentials, after Huo and Kim (Chem. Phys. Lett. 319, 576). Ionisation from those cores is left out.", "on_G₀W₀'s_levels": "The same sum, on ωB97X-D3(BJ)'s orbitals in that basis, with their binding energies from PySCF's G₀W₀ (density-fitted, by analytic continuation), and with no level moved. Each estimates a band of the photoelectron spectrum, without spin–orbit coupling, though beyond about 20 eV a real band often breaks up into satellites. Levels that DFT puts deeper than 40 eV only keep DFT's energies, and are marked so. A level's make-up is Löwdin's, in the free atoms' orbitals.", "dipole_and_polarisability": "ωB97M-V without its VV10 term, in PySCF, with all electrons in x2c-TZVPPall and diffuse functions. The polarisability is the electronic part alone, from the dipole in small static fields."}, "checks_against_measurements": ["On 13 measured peak cross sections of main-group molecules (etchants, CO2 and halides of Si, Ga, Ge and Sn), BEB on Hartree–Fock's levels is off by a mean of 1.54 Å² (20.6%), and it misses the limits that were set beforehand (20% in values, 50% in their differences, and 85% of those with the right sign). Its mean signed error is -9.8%, and its largest is 3.71 Å². Its differences between related molecules are 38% off, and 10 of the 11 that are clearly not zero have the right sign. On those 13, BEB on G₀W₀'s levels is off by 22.7%, and misses the limits too. On 7 more (alcohols, oxides of nitrogen and C2H2), which are too few to judge, the two are off by 12.5% and 20.6%, or 16.1% and 19.5% with a rough value for SiMe4.", "The rates, and the cross sections away from the peak, aren't checked.", "On 240 measured photoelectron bands up to 20 eV, of 50 small closed-shell molecules with no metal (matched in order), G₀W₀ is off by a mean of 0.24 eV (1.6%) and at most 1.0 eV, which passes the limit of 3% that was set beforehand. On 58 measured first bands of closed shells, many with heavy atoms, G₀W₀ is off by a mean of 0.15 eV (1.3%) and at most 0.5 eV, which passes the limit of 3% that was set beforehand. Radicals' aren't checked.", "On 16 measured polarisabilities (of hydrides, halides, three metallocenes and OsO4), ωB97M-V is off by a mean of 0.31 Å³ (3.6%), which passes the limit of 6% that was set beforehand, as do its trends. Its mean signed error is -2.2%, and its largest is 0.93 Å³. Its differences between related molecules are 11% off, and 23 of the 23 that are clearly not zero have the right sign."], "vertical_ionisation_energy_eV": {"ωB97M-V": 9.32, "PBE0-D3(BJ)": 9.18, "r²SCAN-D4": 9.07, "B2GP-PLYP-D3(BJ)": 9.22, "CCSD(T)": 9.37}, "Hartree–Fock_orbitals_[binding_eV,kinetic_eV,electrons]": [[9.3, 14.4, 2, "moved to the ionisation energy"], [11.8, 16.8, 4], [13.3, 16.1, 2], [18.1, 10.8, 2], [28.3, 12.6, 2]], "BEB_cross_section_Å²": {"10 eV": 0.159, "12 eV": 0.687, "15 eV": 2.17, "20 eV": 4.29, "30 eV": 6.74, "50 eV": 8.14, "70 eV": 8.06, "100 eV": 7.39, "200 eV": 5.39, "500 eV": 2.96, "1000 eV": 1.74}, "its_peak": {"eV": 56, "Å²": 8.19}, "BEB_rate_coefficient_for_Maxwellian_electrons_m³_per_s": {"kT = 2 eV": {"value": 3.8e-16, "with_the_methods'_highest_and_lowest_ionisation_energies": [3.7e-16, 4.3e-16]}, "kT = 3 eV": {"value": 2.8e-15, "with_the_methods'_highest_and_lowest_ionisation_energies": [2.7e-15, 3e-15]}, "kT = 5 eV": {"value": 1.6e-14, "with_the_methods'_highest_and_lowest_ionisation_energies": [1.6e-14, 1.7e-14]}, "kT = 10 eV": {"value": 7.1e-14, "with_the_methods'_highest_and_lowest_ionisation_energies": [7e-14, 7.3e-14]}}, "on_G₀W₀'s_levels": {"G₀W₀_levels_[binding_eV,kinetic_eV,electrons,make-up]": [[9.4, 15.1, 2, "36% Si 3p, 28% Br 4p"], [11.4, 16.7, 4, "84% Br 4p"], [12.8, 16.0, 2, "51% Br 4p, 24% Si 3p"], [16.9, 10.8, 2, "49% Si 3s, 22% H 1s"], [24.4, 12.8, 2, "85% Br 4s"]], "BEB_cross_section_Å²": {"10 eV": 0.133, "12 eV": 0.741, "15 eV": 2.33, "20 eV": 4.6, "30 eV": 7.2, "50 eV": 8.63, "70 eV": 8.51, "100 eV": 7.78, "200 eV": 5.65, "500 eV": 3.09, "1000 eV": 1.82}, "its_peak": {"eV": 56, "Å²": 8.67}, "BEB_rate_coefficient_for_Maxwellian_electrons_m³_per_s": {"kT = 2 eV": 3.9e-16, "kT = 3 eV": 2.9e-15, "kT = 5 eV": 1.7e-14, "kT = 10 eV": 7.5e-14}, "agreement": "Its first level, at 9.41 eV, is 1% above ωB97M-V's vertical ionisation energy without its spin–orbit shift. Its peak is 6% above that on Hartree–Fock's levels, and its rate at kT = 3 eV is 6% above theirs."}, "in_ωB97M-V": {"dipole_moment_D": 1.14, "mean_polarisability_Å³": 8.11}, "atoms_in_ωB97X-D3(BJ)_Å": "Si 0.000 0.000 0.000; H 1.169 -0.912 0.331; Br -0.219 0.752 2.093", "run_times": ["ωB97X-D3(BJ) relaxations of a neutral species, with its vibrations, and its single points in four functionals and with spin–orbit coupling, and its ions at that structure, its Hartree–Fock orbitals and its dipole in small fields, in PySCF (3 atoms): 94 s on 4 vCPUs (AMD EPYC).", "ωB97X-D3(BJ) single points of a neutral and its cation, with the neutral's Hartree–Fock orbitals and G0W0 levels, in PySCF (3 atoms): 21 s on 4 vCPUs (AMD EPYC)."]}